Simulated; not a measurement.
{"formula": "LiBaH3", "space_group": "Pm-3m", "property": "large polarons", "method": {"name": "r²SCAN, by Fröhlich's model and Feynman's solution of it, from the band masses, the Born charges and the vibrations at Γ", "program": "dft", "known_error": "In our tests on six simple semiconductors and halides, the electrons' coupling lay within 20% of the value that follows from measurements in five (listed by Devreese, arXiv:cond-mat/0004497) and was half of it in CuCl (whose measured phonon we took from memory), and holes, edges of d or f bands and compounds of Pb, Bi or Po weren't tested."}, "notes": ["Masses are in electron masses, at the polar phonons' energy from each band edge, and α is the Fröhlich coupling. The model leaves out short-range forces, which can trap a carrier whatever its α.", "The remaining notes are on the crystal's structure and ground state.", "The gap in r²SCAN is typically 20 to 30% too narrow, by our tests."], "caution": "The crystal's structure or ground state is in some doubt; see the notes after the results.", "values": {"electron_frohlich_coupling": 1.07, "electron_polaron_binding_meV": 127, "electron_polaron_mass_m_e": 0.52, "hole_frohlich_coupling": 1.07, "hole_polaron_binding_meV": 127, "hole_polaron_mass_m_e": 0.51, "mean_longitudinal_polar_phonon_meV": 117}, "structure": {"cell": {"a": 3.999}, "sites": [["Li", "1a", 0, 0, 0], ["Ba", "1b", 0.5, 0.5, 0.5], ["H", "3d", 0.5, 0, 0]], "relaxed_in": "r²SCAN", "starting_structure": "a calculated one from the Materials Project"}, "ground_state": {"method": "r²SCAN", "program": "dft", "energy_above_hull_meV_per_atom": 0, "magnetic_order": "none"}, "notes_on_the_results": {"notes": ["ε∞ is 4.49 and ε₀ is 13.7, and 1/ε∞ − 1/ε₀, as a mean over directions, is 0.150. The longitudinal polar modes that screen most lie at about 123 meV.", "Electrons, at M: the conductivity mass is 0.42, and α uses ⟨√m⟩² = 0.43. Summed over the polar modes, α is 1.07, and with a mean phonon of 117 meV the length √(ħ/2mω) is 8.7 Å. The polaron is bound by 127 meV, and its mass is 0.52.", "Holes, at X: the conductivity mass is 0.42, and α uses ⟨√m⟩² = 0.43. Summed over the polar modes, α is 1.07, and with a mean phonon of 117 meV the length √(ħ/2mω) is 8.7 Å. The polaron is bound by 127 meV, and its mass is 0.51.", "The remaining notes are on the crystal's structure and ground state.", "Learned potentials relaxed some other structures of this formula and put them higher, and DFT didn't calculate them, so one may still be lower."]}, "run_times": {"this_property": ["r²SCAN DFPT Γ-point phonons, permittivity and Born charges with their ground state (5 atoms, 128 k-points, further k-points of its own for the field's response): 11 s on 4 vCPUs (AMD EPYC).", "r²SCAN single point with band energies, 2 runs (5 atoms, 128 k-points): 5 s (bands at 49 k-points) and 5 s (bands at 56 k-points) on 4 vCPUs (AMD EPYC).", "Together these used 84 vCPU-seconds."]}}